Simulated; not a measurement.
{"formula": "Cu2CdGeSe3S", "space_group": "Cm", "property": "band gap", "method": {"name": "HSE06, without phonons or spin–orbit coupling, but for the values that name the coupling", "program": "dft", "known_error": "In our tests on 80 compounds of Cu or Ag, HSE06 missed the measured gap by 0.35 eV on average, and was usually too narrow."}, "notes": ["The change that spin–orbit coupling makes to the gap is from HSE06 made self-consistent with it."], "structure": {"cell": {"a": 8.055, "b": 8.073, "c": 6.76, "beta": 126.05}, "sites": [["Cu", "4b", 0, 0.2357, 0], ["Cd", "2a", 0.487, 0, 0.4784], ["Ge", "2a", 0.9992, 0, 0.4829], ["Se", "2a", 0.6307, 0, 0.2104], ["Se", "4b", 0.1312, 0.2314, 0.7571], ["S", "2a", 0.093, 0, 0.224]], "relaxed_in": "r²SCAN", "starting_structure": "a calculated one from the Open Quantum Materials Database"}, "values": {"band_gap_eV": 1.02, "gap_type": "direct", "valence_top_at": "Γ", "conduction_bottom_at": "Γ", "least_direct_gap_eV": 1.02, "band_gap_with_spin_orbit_eV": 0.97, "least_direct_gap_with_spin_orbit_eV": 0.97}, "ground_state": {"method": "r²SCAN", "program": "dft", "energy_above_hull_meV_per_atom": 9, "band_gap_eV": 0.3, "magnetic_order": "none"}, "run_times": {"this_property": ["HSE06 single point with band energies, 2 runs (8 atoms): 47 s (80 k-points, bands at 1 k-point) and 55 s (60 k-points, bands at 2 k-points) on 16 vCPUs (AMD EPYC).", "r²SCAN+SOC single point with band energies (8 atoms, 75 k-points, with a search for the band edges): 1.8 min on 16 vCPUs (AMD EPYC).", "HSE06+SOC single point with band energies, 2 runs (8 atoms, 60 k-points): 6.0 min (bands at 5 k-points) and 6.1 min (bands at 1 k-point) on 16 vCPUs (AMD EPYC).", "Together these used 4.1 vCPU-hours."]}}